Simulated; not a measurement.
{"formula": "GaCrSe3", "space_group": "Cmc2_1", "property": "phonon spectrum", "method": {"name": "harmonic phonons by finite displacements in r²SCAN+rVV10", "program": "The DFT code for the forces and phonopy 4.13 for the interpolation, with our own scripts for the force constants and sums", "known_error": "In our tests of r²SCAN on magnetic insulators, mostly with a U, the highest optical frequency at Γ, without any longitudinal shift, was typically 1% from the measured one and at worst 35% (17 crystals), and the entropy, which lacks the spins' part, up to 22% too low (4)."}, "notes": ["The force constants are from frozen waves at 6 distinct wavevectors, on a superlattice that is at least 7 Å across.", "Its magnetic state has less symmetry than its space group, as has any distortion that comes with it, which can split modes, and where it makes two kinds of one named point, the softer is listed.", "The LO–TO splitting is from Born charges and ε∞ found by perturbation theory with PBEsol+U, on the crystal as relaxed in PBEsol+U, with a U of 2.8 eV on Cr, so the longitudinal modes and the highest frequency are less sure than the rest.", "The optical frequencies at Γ are without the shift of the longitudinal modes.", "The sums over the modes are given whether or not the crystal survives to each temperature, and leave out anharmonicity, thermal expansion and the spins' part.", "An instability between the calculated wavevectors could be missed, as could a weak one to a uniform strain.", "The Debye temperature is that of a Debye spectrum with the same mean frequency, and can lie far from the usual one, which rests on the sound waves.", "The dispersion's lines are in the reciprocal axes of the conventional cell, and run from Γ up to the wave that doubles the primitive cell. A point with * is interpolated, which is least sure for the lowest branches, and can make a real mode imaginary. At ζ = 0 the longitudinal modes have their shift for that direction. On a superlattice under 10 Å across, a low mode with * can be off by half or more, as one was in our test of HfVGe. The moments make some equivalent directions unlike. Each line is only one of those, and its indices don't say which.", "Wavevectors q are in the reciprocal axes of the conventional cell. After ≡ comes the shortest equivalent one.", "The remaining notes are on the crystal's structure and ground state.", "Without a U, the gap in r²SCAN+rVV10 of a compound with moments on an open d shell can be several times too narrow.", "r²SCAN+rVV10 can choose the wrong magnetic order, or give one to a crystal that really has none."], "caution": "Some of these results are doubtful; see the notes after them.", "structure": {"cell": {"a": 3.768, "b": 19.269, "c": 6.153}, "sites": [["Ga", "4a", 0, 0.1202, 0], ["Cr", "4a", 0, 0.3289, 0.0662], ["Se", "4a", 0, 0.1071, 0.3806], ["Se", "4a", 0, 0.2279, 0.7922], ["Se", "4a", 0, 0.4343, 0.3252]], "relaxed_in": "r²SCAN+rVV10", "starting_structure": "a calculated one from the Alexandria database"}, "values": {"has_imaginary_modes": false, "highest_frequency_cm-1": 303, "optical_frequencies_at_gamma_cm-1": [52, 55, 66, 89, 98, 100, 101, 129, 133, 146, 148, 157, 184, 189, 195, 227, 229, 235, 236, 245, 248, 258, 261, 278, 281, 288, 290], "highest_longitudinal_frequency_at_gamma_cm-1": 303, "frequencies_at_zone_boundary_cm-1": {"q = (1, 0, 0) ≡ (0, 1, 0)": [12, 21, 34, 47, 53, 66, 88, 97, 98, 100, 126, 132, 147, 148, 158, 185, 190, 195, 227, 230, 235, 236, 244, 250, 257, 260, 278, 287, 289, 290], "q = (0, 0, 1/2)": [54, 55, 59, 59, 77, 79, 83, 85, 104, 104, 131, 132, 148, 150, 159, 160, 203, 204, 226, 226, 234, 234, 242, 244, 251, 255, 276, 278, 301, 303], "q = (1, 0, 1/2) ≡ (0, 1, 1/2)": [59, 59, 60, 60, 74, 75, 83, 84, 104, 105, 133, 134, 148, 150, 158, 159, 203, 204, 226, 227, 234, 234, 241, 243, 251, 255, 276, 278, 300, 302], "q = (1/2, 1/2, 0)": [74, 76, 95, 98, 110, 111, 112, 114, 129, 130, 136, 137, 160, 161, 168, 169, 200, 201, 224, 224, 226, 226, 231, 232, 253, 256, 270, 271, 285, 287], "q = (1/2, 1/2, 1/2)": [78, 79, 89, 89, 90, 90, 112, 112, 124, 124, 144, 144, 153, 153, 175, 175, 203, 203, 222, 222, 231, 232, 235, 236, 263, 264, 268, 268, 286, 287]}, "dispersion_cm-1": {"(ζ, 0, 0)": {"ζ = 0": [0, 0, 0, 52, 55, 66, 90, 98, 100, 101, 129, 133, 146, 149, 157, 184, 189, 195, 227, 229, 235, 242, 245, 248, 258, 272, 278, 281, 288, 290], "ζ = 1/2*": [74, 76, 96, 96, 110, 111, 112, 114, 129, 130, 136, 137, 160, 161, 168, 169, 200, 201, 224, 224, 226, 227, 231, 232, 253, 256, 270, 271, 285, 287], "ζ = 1": [12, 21, 34, 47, 53, 66, 88, 97, 98, 100, 126, 132, 147, 148, 158, 185, 190, 195, 227, 230, 235, 236, 244, 250, 257, 260, 278, 287, 289, 290]}, "(0, ζ, 0)": {"ζ = 0": [0, 0, 0, 52, 55, 66, 89, 98, 100, 102, 129, 133, 146, 148, 157, 184, 189, 195, 228, 229, 235, 236, 245, 248, 259, 261, 278, 285, 288, 290], "ζ = 1/2*": [9, 14, 23, 50, 54, 67, 88, 98, 99, 101, 128, 133, 146, 148, 157, 185, 190, 195, 227, 229, 235, 236, 244, 249, 258, 261, 278, 286, 288, 290], "ζ = 1": [12, 21, 34, 47, 53, 66, 88, 97, 98, 100, 126, 132, 147, 148, 158, 185, 190, 195, 227, 230, 235, 236, 244, 250, 257, 260, 278, 287, 289, 290]}, "(0, 0, ζ)": {"ζ = 0": [0, 0, 0, 52, 55, 66, 89, 98, 100, 101, 131, 133, 146, 148, 157, 184, 190, 195, 227, 232, 235, 236, 245, 253, 258, 261, 278, 281, 288, 303], "ζ = 1/4*": [27, 35, 58, 58, 69, 77, 87, 91, 92, 96, 129, 141, 147, 149, 156, 172, 195, 198, 229, 230, 234, 235, 247, 248, 250, 259, 277, 279, 295, 303], "ζ = 1/2": [54, 55, 59, 59, 77, 79, 83, 85, 104, 104, 131, 132, 148, 150, 159, 160, 203, 204, 226, 226, 234, 234, 242, 244, 251, 255, 276, 278, 301, 303]}}, "density_of_states": {"bin_width_cm-1": 20, "percent_of_modes": [0, 1, 3, 8, 10, 7, 9, 10, 5, 4, 3, 15, 9, 9, 7, 0]}, "mean_frequency_cm-1": 174, "mean_frequency_by_element_cm-1": {"Ga": 180, "Cr": 219, "Se": 157}, "debye_temperature_of_the_mean_frequency_K": 334, "widest_gap_cm-1": 17, "branch_groups": [{"branches": 18, "range_cm-1": [0, 204], "kinetic_energy_percent": {"Se": 76, "Ga": 16}}, {"branches": 12, "range_cm-1": [221, 303], "kinetic_energy_percent": {"Cr": 38, "Se": 36, "Ga": 26}}], "zero_point_energy_meV_per_atom": 32.4, "vibrational_free_energy_meV_per_atom": {"50 K": 32, "100 K": 28, "200 K": 10, "298 K": -20, "600 K": -152, "1000 K": -387}, "vibrational_entropy_J_per_K_mol_atoms": {"50 K": 3.5, "100 K": 11.0, "200 K": 24.0, "298 K": 33.0, "600 K": 49.8, "1000 K": 62.5}, "isochoric_heat_capacity_J_per_K_mol_atoms": {"50 K": 6.9, "100 K": 15.2, "200 K": 21.6, "298 K": 23.3, "600 K": 24.5, "1000 K": 24.8}, "isochoric_specific_heat_at_298_K_J_per_g_K": 0.325, "mean_on_site_force_constant_N_per_m": {"Ga": 165, "Cr": 160, "Se": 135}, "rms_displacement_along_one_axis_at_298_K_Å": {"Ga": 0.101, "Cr": 0.086, "Se": 0.094}, "rms_displacement_along_one_axis_at_0_K_Å": {"Ga": 0.044, "Cr": 0.043, "Se": 0.042}, "rms_displacement_by_axis_at_298_K_Å": {"Ga": {"a": 0.094, "b": 0.118, "c": 0.089}, "Cr": {"a": 0.082, "b": 0.092, "c": 0.083}, "Se": {"a": 0.088, "b": 0.1, "c": 0.093}}}, "ground_state": {"method": "r²SCAN+rVV10", "program": "dft", "energy_above_hull_meV_per_atom": 8, "magnetic_order": "antiferromagnetic"}, "notes_on_the_results": {"notes": ["The zone's boundary is listed only where a wave doubles the cell. The softest mode there has 66% of its kinetic energy on Se, 20% on Ga and 15% on Cr, and moves the atoms mostly along c.", "The displacements are rough, since they rest on long waves that slide layers, chains or molecules past one another.", "The forces are those of its calculated antiferromagnetic order at 0 K.", "The remaining notes are on the crystal's structure and ground state.", "The crystal lies 8 meV per atom above another structure of this formula, a measured one (COD 1540345) in space group Pnma.", "In its magnetic order, a distortion shifts atoms by up to 0.01 Å, which is averaged out in the structure that is given."]}, "run_times": {"this_property": ["r²SCAN+rVV10 single point, 163 runs (spin-polarised): from 30 s (20 atoms, 80 k-points) to 2.4 min (40 atoms, 40 k-points) on 16 vCPUs, summing to 3.7 h.", "PBEsol+U single point (20 atoms, 20 k-points, spin-polarised): 25 s on 4 vCPUs (Intel Xeon).", "PBEsol+U single point (20 atoms, 80 k-points, spin-polarised): 18 s on 16 vCPUs (Intel Xeon).", "PBEsol+U relaxation, 2 runs (20 atoms, spin-polarised): 47 s (80 k-points, 2 steps) and 94 s (60 k-points, 9 steps) on 16 vCPUs (Intel Xeon).", "PBEsol+U single point with band energies, 2 runs (20 atoms, 80 k-points, spin-polarised): 39 s (bands at 14 k-points) and 1.9 min (bands at 89 k-points) on 16 vCPUs (Intel Xeon).", "PBEsol+U DFPT permittivity and Born charges with their ground state (20 atoms, 81 k-points, further k-points of its own for the field's response, spin-polarised): 5.1 min on 16 vCPUs (Intel Xeon).", "phonopy, phonon spectrum and thermal properties from given force constants (10 atoms): 2 s on 4 vCPUs (AMD EPYC).", "phonopy, phonon density of states from given force constants (10 atoms): 2 s on 4 vCPUs (AMD EPYC).", "phonopy, phonon dispersion from given force constants (10 atoms): 1 s on 4 vCPUs (AMD EPYC).", "Together these used 62 vCPU-hours."]}}